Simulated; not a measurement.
{"step": "AlH(CH3)2I* + TiI3* → Ti(CH3)I3* + AlH(CH3)I*", "face": "Al₃Ti(110)", "about": "Part of a network of reactions for the thermal atomic layer deposition of Al3Ti on itself. The slab was cut from the crystal at rev-vdW-DF2's lattice (a = 3.833, c = 8.610 Å), and is 8.1 Å thick, with its lowest 57% of atoms held and Al outermost. In rev-vdW-DF2 it had the lowest surface energy of 23 endings of 9 low-index faces that aren't polar, each in its smallest cell, at chemical potentials midway between those of the film's equilibria with its two neighbouring solids. In rev-vdW-DF2's tests of this slab with Cl, CO and an adatom, a finer k-mesh than the energies' moved an energy of adsorption by up to 0.03 eV (1.9%), a wider cell (where the site was the same) by 0.007 eV (0.5%), and more held layers by 0.07 eV (4.5%), where the percentages are of those energies' mean size.", "method": "Plane-wave PAW DFT in our DFT code. rev-vdW-DF2 made the structures and vibrations, from starts that learned potentials proposed, and r²SCAN+rVV10, optB88-vdW and RPBE are single points on those structures. optB88-vdW is close kin to rev-vdW-DF2, so their agreement shows little, and RPBE has no dispersion, so it binds large fragments too weakly. A star marks what is adsorbed. Each fragment is alone in its cell on a clean face, where a film that grows is crowded and rough. Energies are electronic, with no zero-point energy unless they say so. The slab is Al66Ti18, with its lowest 48 atoms held, in a cell of 1.40 nm² by 25 Å, with a dipole correction. Its k-mesh is 2×2 shifted for structures and 3×3 shifted for energies, which are extrapolated from a Gaussian smearing of 0.2 eV. Each energy had a search for lower electronic states. rev-vdW-DF2's also tested for a magnet, and the other methods have spin only where it found one. Wavenumbers are with the slab held still, so by the reduced mass the stretch of a bond to one of its atoms is too low, by up to about half where that atom is much the lighter. Reactants and products are each at their lowest found, and apart, from runs that aren't among those timed here. Atoms count as bonded within 1.22 times the sum of their covalent radii plus 0.1 Å, and hollows of different stacking aren't told apart.", "search": "The learned potential PET-MAD began 18 scans and 40 guesses with the bonds half made, and refined the lowest, which it also tried at 24 other places. Another learned potential climbed from 32 copies of the lowest tops. A second search began from a low pose of AlH(CH3)2I* that DFT had relaxed. DFT tried 3 of the lowest paths, and a lower one may exist. Moves between sites and conformers are taken to be faster than the step. One calculator jumped between all these structures, which is the likely cause of any warning on its trajectory's energy.", "known_errors": ["Against 15 barriers of small molecules on Ru, Rh, Ir and NiAl, derived from measurements (three are those of functionals that match molecular beams, one of them RPBE), the mean absolute error was 0.41 eV (46% of the mean size) in rev-vdW-DF2, 0.50 (55%) in r²SCAN+rVV10, 0.35 (39%) in optB88-vdW and 0.16 (18%) in RPBE. On average rev-vdW-DF2 put the 7 from the gas 0.56 eV (77%) too low, the 5 splittings on the surface 0.29 eV (31%) too low and the 3 recombinations 0.28 eV (22%) too high. In rev-vdW-DF2, 29 differences between them of over 0.2 eV (0.87 on average) were 58% off, and 86% had the right sign. So rev-vdW-DF2 missed our pass mark (0.2 eV and 25%, with differences under 50% off and 85% right in sign). RPBE met it. Trends between faces are barely tested. No measured case had a halogen, a precursor or a large ligand, or was on Mo or a silicide.", "In all 26 whole reactions that were checked against tabulated enthalpies (of metal halides, carbonyls and RuO₄), all four methods put the way from the gaseous precursor to the film too far uphill, by a mean 1.6 to 1.9 eV a molecule (47% to 57% of the mean size). Their spread doesn't show this error, and how it's shared among the steps is unknown.", "A random 162 steps were searched again on PET-MAD alone, about three times as hard and from another seed. In rev-vdW-DF2 its top was over 0.1 eV lower (about 14% of a typical barrier) in 24, and that much higher in 11. Only 10 of the lower ones were converged saddles that lead to the products, and those were at most 0.5 eV lower.", "As a test of the program alone, VASP made r²SCAN+rVV10 single points on the same structures for 1099 steps of smaller fragments without spin. Its barriers differed from our DFT code's by a mean 0.004 eV (0.6% of their mean size), and by at most 0.03."], "outcome": "The top is a saddle that was converged on DFT's forces, with a negative curvature along its mode. DFT relaxations from its two sides gave the structures before and after it. Those could stop at 0.05 eV/Å, so either may be a shelf and no true minimum.", "top_above_the_reactants_eV": {"r²SCAN+rVV10": 0.5, "optB88-vdW": 0.6, "RPBE": 0.86}, "reaction_energy_eV": {"rev-vdW-DF2": -0.11, "r²SCAN+rVV10": -0.19, "optB88-vdW": -0.1, "RPBE": -0.14, "range": "0.09 eV, 67% of their mean size (0.09 eV without RPBE)", "signs": "agree"}, "rates": {"about": "By transition-state theory, at kT/h over the highest in free energy of the top and the two sides, with no tunnelling, diffusion or count of equivalent paths. Where two fragments meet, a constant is per site, and is to be multiplied by both coverages. The adsorbate's atoms vibrate harmonically on a rigid slab, with imaginary modes and those under 50 cm⁻¹ raised to that, which understates the entropy of what is loosely bound.", "°C": [200, 300, 400], "forward": {"rev-vdW-DF2_zero_point_change_to_the_top_eV": -0.01, "rev-vdW-DF2_prefactor_over_the_top_at_300_°C_per_s": "2.6e+11", "log10_rate_constant_per_s": {"rev-vdW-DF2": [5.0, 6.1, 6.9], "r²SCAN+rVV10": [6.1, 7.1, 7.7], "optB88-vdW": [5.1, 6.2, 6.9], "RPBE": [2.3, 3.9, 5.0], "range": [3.8, 3.2, 2.7], "range_without_RPBE": [1.1, 1.0, 0.8]}}, "backward": {"rev-vdW-DF2_zero_point_change_to_the_top_eV": -0.02, "rev-vdW-DF2_prefactor_over_the_top_at_300_°C_per_s": "3.5e+12", "log10_rate_constant_per_s": {"rev-vdW-DF2": [5.1, 6.4, 7.3], "r²SCAN+rVV10": [5.4, 6.7, 7.6], "optB88-vdW": [5.2, 6.5, 7.4], "RPBE": [2.0, 3.9, 5.2], "range": [3.4, 2.8, 2.4], "range_without_RPBE": [0.3, 0.3, 0.3]}}}, "in_rev-vdW-DF2": {"apart": {"AlH(CH3)2I*": "Al to 2 Al and 1 Ti; H to 1 Ti; I to 2 Al", "TiI3*": "Ti to 4 Al and 1 Ti; I to 1 Al (×2); I to 2 Al", "AlH(CH3)I*": "Al to 4 Al and 1 Ti; H to 1 Al; I to 1 Al", "Ti(CH3)I3*": "Ti to 4 Al and 1 Ti; C to 1 Al; I to 1 Al (×3)"}, "along_the_path": {"before": {"eV_against_the_top_on_the_structures_mesh": -0.5, "parting_Al1–C6_Å": 1.97, "forming_C6–Ti12_Å": 4.44, "bonded": "Al to 2 Al and 1 Ti; H to 1 Ti; I to 2 Al; Ti to 4 Al and 1 Ti; I to 1 Al (×3)"}, "top": {"eV_against_the_top_on_the_structures_mesh": 0.0, "parting_Al1–C6_Å": 2.3, "forming_C6–Ti12_Å": 2.92, "bonded": "Al to 2 Al and 1 Ti; C to 1 Al; H to 1 Al and 1 Ti; I to 1 Al (×4); Ti to 4 Al and 1 Ti"}, "after": {"eV_against_the_top_on_the_structures_mesh": -0.76, "parting_Al1–C6_Å": 3.65, "forming_C6–Ti12_Å": 2.39, "bonded": "Al to 3 Al and 1 Ti; C to 1 Al; H to 1 Ti; I to 2 Al; Ti to 4 Al and 1 Ti; I to 1 Al (×3)"}}, "at_the_top": {"bonds_to_the_slab_Å": {"Al1–Al(s)": [2.66, 2.81], "Al1–Ti(s)": [2.85], "C6–Al(s)": [2.19], "H10–Ti(s)": [1.84], "H10–Al(s)": [1.84], "I11–Al(s)": [2.79], "Ti12–Ti(s)": [2.73], "Ti12–Al(s)": [2.9, 2.94, 2.96, 3.0], "I13–Al(s)": [2.88], "I14–Al(s)": [2.72], "I15–Al(s)": [2.84]}, "own_bonds_Å": {"Al1–C2": 1.98, "Al1–C6": 2.3, "Al1–H10": 1.79, "Al1–I11": 2.79, "Ti12–I13": 2.79, "Ti12–I14": 2.9, "Ti12–I15": 2.88}, "bader_charge_e": -2.32, "bader_charges_e": {"Al1": 1.69, "C2": -0.72, "C6": -0.86, "I11": -0.71, "Ti12": 1.02, "I13": -0.6, "I14": -0.63}, "work_function_eV": {"clean": 4.3, "with_it": 4.43}, "d_band_centre_of_the_bonded_atoms_when_clean_eV": 1.23, "moment_of_the_cell_μB": 0.81, "largest_move_of_a_slab_atom_Å": 0.22, "wavenumbers_cm-1": "164i 17 28 37 39 52 56 68 73 80 88 90 97 108 133 149 162 171 177 183 209 220 237 282 315 365 570 593 622 647 664 1131 1178 1214 1339 1389 1391 1404 1422 2752 2844 2912 2986 2989 3021", "structure_Å": "Al1 0.00 0.00 1.64; C2 1.49 0.29 2.91; H3 2.38 -0.30 2.59; H4 1.80 1.34 2.98; H5 1.22 -0.05 3.92; C6 -1.63 1.45 2.38; H7 -1.89 2.47 2.77; H8 -2.47 0.79 2.62; H9 -0.83 1.27 3.15; H10 0.36 -1.26 0.43; I11 -1.24 -2.22 2.79; Ti12 -3.01 3.88 1.51; I13 -0.79 5.09 2.70; I14 -4.54 6.01 2.76; I15 -5.08 2.23 2.64; Ti(s) -0.06 -0.46 -1.17; Al(s) 1.32 1.78 -0.09; Al(s) -1.47 1.70 0.21; Al(s) 1.34 -2.73 -0.10; Al(s) -1.57 -2.73 0.07; Ti(s) -2.83 3.84 -1.22; Al(s) -4.20 1.66 0.00; Al(s) -1.45 5.98 0.05; Al(s) -4.22 6.08 0.06"}}, "doubts": ["Some of these results are doubtful; see the notes after them."], "notes_on_the_results": {"doubts": ["Ti(CH3)I3* has a moment in r²SCAN+rVV10 that differs from rev-vdW-DF2's by over 2 μB, so that energy may include the slab's own magnetism.", "The top has a moment in r²SCAN+rVV10 that differs from rev-vdW-DF2's by over 2 μB, so that energy may include the slab's own magnetism."]}, "run_times": ["a search for a fragment's poses with the learned potential PET-MAD (95 atoms): 582 s on 16 vCPUs (AMD EPYC).", "a search for a step's saddles with the learned potential PET-MAD, 2 runs (99 atoms): 1,939 to 3,103 s each on 16 vCPUs (Intel Xeon).", "rev-vdW-DF2 search for a saddle and its ends in our DFT code, with the learned potential PET-MAD choosing the steps, 2 runs (99 atoms): 511 to 2,186 s each on 16 vCPUs (AMD EPYC, Intel Xeon).", "rev-vdW-DF2 relaxation of a slab in our DFT code (84 atoms): 22 s on 16 vCPUs (AMD EPYC).", "rev-vdW-DF2 single point on a slab in our DFT code, with a search for lower electronic states, 3 runs (84 to 99 atoms): 16 to 817 s each on 16 vCPUs (AMD EPYC, Intel Xeon).", "r²SCAN+rVV10 single point on a slab in our DFT code, with a search for lower electronic states, 2 runs (84 to 99 atoms): 87 to 1,535 s each on 16 vCPUs (AMD EPYC, Intel Xeon).", "optB88-vdW single point on a slab in our DFT code, with a search for lower electronic states, 2 runs (84 to 99 atoms): 23 to 244 s each on 16 vCPUs (AMD EPYC, Intel Xeon).", "RPBE single point on a slab in our DFT code, with a search for lower electronic states, 2 runs (84 to 99 atoms): 21 to 151 s each on 16 vCPUs (AMD EPYC).", "searches for saddles and their ends with a learned potential, and not DFT (99 atoms): 14 s on one shared H100.", "rev-vdW-DF2 force constants of an adsorbate by finite differences in our DFT code, 3 runs (99 atoms): 476 to 1,283 s each on 16 vCPUs (AMD EPYC, Intel Xeon)."]}